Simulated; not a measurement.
{"formula": "Y3Au4Zn7", "space_group": "C2/m", "property": "electric field gradients and quadrupole couplings", "method": {"name": "r²SCAN", "program": "dft", "known_error": "These runs use's own PAW data, which differ from the ground state's."}, "notes": ["The gradients are for atoms at rest. Vzz is the tensor's principal value of largest size. A coupling is the size of eQVzz/h, for the isotope's tabulated quadrupole moment Q (Stone, IAEA, INDC(NDS)-0833, 2021). A site's number counts its element's sites in the structure's order.", "Spin–orbit coupling is left out, which can move the gradients at and beside Au. In our tests it moved some heavy elements' by next to nothing, and Bi's in Bi₂Se₃ by over half."], "caution": "Some of these results are doubtful; see the notes after them.", "values": {"sites": {"Y1": {"Vzz_1e21_V_per_m2": -5.04, "asymmetry": 0.51}, "Y2": {"Vzz_1e21_V_per_m2": 2.31, "asymmetry": 0.38}, "Au1": {"Vzz_1e21_V_per_m2": 25.3, "asymmetry": 0.5, "Vzz_axis": "at 78° to its shortest bond (to Zn)", "isotope": "197Au", "quadrupole_coupling_size_MHz": 335, "highest_NQR_line_MHz": 174}, "Au2": {"Vzz_1e21_V_per_m2": 19.9, "asymmetry": 0.74, "Vzz_axis": "towards a neighbouring Zn", "isotope": "197Au", "quadrupole_coupling_size_MHz": 263, "highest_NQR_line_MHz": 143}, "Zn1": {"Vzz_1e21_V_per_m2": -3.76, "asymmetry": 0.12, "isotope": "67Zn", "quadrupole_coupling_size_MHz": 11.1, "highest_NQR_line_MHz": 3.32}, "Zn2": {"Vzz_1e21_V_per_m2": 4.22, "asymmetry": 0.84, "isotope": "67Zn", "quadrupole_coupling_size_MHz": 12.5, "highest_NQR_line_MHz": 3.39}, "Zn3": {"Vzz_1e21_V_per_m2": 5.73, "asymmetry": 0.34, "isotope": "67Zn", "quadrupole_coupling_size_MHz": 16.9, "highest_NQR_line_MHz": 4.96}, "Zn4": {"Vzz_1e21_V_per_m2": -3.44, "asymmetry": 0.58, "isotope": "67Zn", "quadrupole_coupling_size_MHz": 10.2, "highest_NQR_line_MHz": 2.88}}}, "structure": {"cell": {"a": 15.698, "b": 4.431, "c": 8.958, "beta": 124.04}, "sites": [["Y", "2a", 0, 0, 0], ["Y", "4i", 0.2941, 0, 0.2913], ["Au", "4i", 0.1278, 0, 0.8458], ["Au", "4i", 0.3437, 0, 0.7071], ["Zn", "2c", 0, 0, 0.5], ["Zn", "4i", 0.138, 0, 0.4265], ["Zn", "4i", 0.3351, 0, 0.9842], ["Zn", "4i", 0.4994, 0, 0.6756]], "relaxed_in": "r²SCAN", "starting_structure": "a calculated one from the Alexandria database"}, "ground_state": {"method": "r²SCAN", "program": "dft", "energy_above_hull_meV_per_atom": 0, "magnetic_order": "none"}, "notes_on_the_results": {"notes": ["By Löwdin's projections in the DFT code, Au1's d orbitals hold 9.69 electrons, and dxy + dx²−y² − (dxz + dyz)/2 − dz² is +0.01, with z along the axis of Vzz; Au2's d orbitals hold 9.68 electrons, and dxy + dx²−y² − (dxz + dyz)/2 − dz² is −0.02, with z along the axis of Vzz. These counts move charge from anions to cations, so they compare only between sites with like neighbours, and to about 0.03 electron. A positive imbalance makes Vzz more positive, but uneven p orbitals, which aren't counted, often outweigh it.", "The gradient at Au1 and Au2 is less sure than the known error says. Those of linear gold(I) were 11 to 38% too small, and those of square-planar gold(III) up to 1.9 mm/s off, most of all where the measured one is near zero.", "At Y1, Y2, Zn1, Zn2, Zn3 and Zn4, a coarser mesh of k-points may change the gradient by up to a quarter, or by 0.04 × 10²¹ V/m² where it is small.", "Where the asymmetry is near 1, Vzz's sign and axis say little."]}, "run_times": {"this_property": ["r²SCAN single point with electric field gradients (14 atoms, 756 k-points): 35 s on 16 vCPUs (Intel Xeon).", "r²SCAN single point with electric field gradients on a coarser k-mesh as a check (14 atoms, 400 k-points): 2.4 min on 4 vCPUs (Intel Xeon).", "r²SCAN single point (14 atoms, 400 k-points): 28 s on 16 vCPUs (AMD EPYC).", "Together these used 26 vCPU-minutes."]}}